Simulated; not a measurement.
{"property": "core-level binding energies and their shifts (XPS)", "surface": "aminated monoclinic HfO₂(001), with 3.8 bridging NH₂ and 3.8 bridging OH per nm²", "species": "BF3 (boron trifluoride), adsorbed whole. Its B is bonded to 1 O of the surface; 1 of its F is bonded to 1 Hf of the surface. It accepts 2 hydrogen bonds.", "structure_from": "r²SCAN+rVV10 in our DFT code relaxed it, after a search with a learned potential. It's the lowest structure found in which the adsorbate stays whole, and its reactions, which may lead lower, weren't searched for. In that functional it lies at -1.71 eV from the clean slab and the free adsorbate.", "series": ["Core levels after adsorption of the compounds MF3 on aminated monoclinic HfO₂(001), with 3.8 bridging NH₂ and 3.8 bridging OH per nm², changing the central atom M", "Core levels after adsorption of BF3 on monoclinic HfO₂(001), changing how the surface is ended"], "slab": "The slab was cut from the bulk crystal, with 4 trilayers, of which the lowest is held. NH₃ was split on it, at places that were sought with the learned potential PET-MAD and ranked in r²SCAN+rVV10. Its back has the same ending, which is held too. Here its cell has 24 H, 8 N, 64 O, 32 Hf, B and 3 F in all, on 1.06 nm², which makes 0.95 of the added species per nm². The clean face is metastable, as a rearranged form of a slab of 128 atoms lies about 0.5 eV lower in r²SCAN+rVV10.", "definition": "A binding energy is the energy that takes one electron out of that atom's core shell, with the other electrons relaxed and the nuclei held, as in the main line of an X-ray photoelectron spectrum (XPS). It counts from the clean face's vacuum level, with the substrate's own lines held where they are on the clean face, as spectra are aligned in practice. A measured spectrum counts from the sample's Fermi level, and so lies several eV lower, so it's the distances between the lines here, the substrate's included, that compare with one. A shift is this line less the other, so that a positive one is a higher binding energy. Its initial-state part is the change in the depth of the shell's Kohn–Sham level without a hole, and its final-state part is the rest, which is negative where the hole is better screened. Satellites, multiplets and vibrations are left out.", "method": "Plane-wave PAW DFT in VASP 6.6.1, in r²SCAN, HSE06 and PBEsol, all on that one structure, with a cutoff of 450 eV, real-space projectors, Gaussian smearing of 0.05 eV, the Γ point, and the Coulomb kernel cut off across the vacuum. The PAW files are H, N_GW, O, Hf_sv_GW, B and F. Each energy is the difference of two self-consistent total energies, with and without the hole (ΔSCF). The hole is spherical and has no spin, and the rest of the core is frozen. The runs have no spin. The electron leaves the slab. Our own classical correction turns the thin slab, with a hole in every cell, into a thick solid with one hole. It treats the hole as a charge in a layered dielectric (after Komsa and Pasquarello, Phys. Rev. Lett. 110, 095505, 2013), whose permittivity is the slab's own answer to a field in r²SCAN. With a hole the bands' fillings are held, with few or no empty bands, so VASP's warnings of too few bands and of their order are expected. The energy is minimised until a step gains under 3 meV, or for at most 16 steps (twice, if those still gain over 30), in PBEsol from the ground state's orbitals, and then in each other functional from the last one's. That aims at the state which grows out of the ground state, though where the hole pulls an empty level down, electrons can drift into it. Charges are Bader's, from critic2, and count the hole's own. They're only a rough guide to a shift, since a hole makes its atom's basin swell, and the border between two atoms of one element moves easily. So a species' gain of Bader electrons overstates what the hole draws from the slab, most of all where its atom is bonded to the surface. A bond here is a distance within about 0.4 Å of the sum of two covalent radii.", "scale": "The calculation gives only differences, so each functional is made to match one measured line of each element, which no shift depends on: B 1s at 199.98 eV in BCl3 gas (as given by Beach, 1985); F 1s at 694.31 eV in HF gas (as given by Beach, 1985); Hf 4f7/2 at 14.2 eV from the Fermi level in hafnium (as given by the X-Ray Data Booklet), with HSE06 made to match r²SCAN on HfCl4 gas instead; O 1s at 539.9 eV in H2O gas (as given by Ozaki et al., 2016). ", "known_errors": "Our lab check was on OH, water and small molecules on oxides, half of them on TiO₂. r²SCAN missed 14 measured shifts between two lines of one element in one sample by 0.30 eV on average, or 11% of their mean size (HSE06 by 0.31 eV and PBEsol by 0.29 eV), and by 1.1 at most, and had the right sign in 14 of the 14 of 0.2 eV or more. It missed 4 distances between lines of unlike elements by 0.34 eV on average, or 0.16% (HSE06 by 0.26 eV and PBEsol by 0.53 eV), and by 0.5 at most. That met our own marks. It had no case like this one, with such a species on this sort of substrate, so these values' errors may be larger. A transition metal's own line in a compound is less sure: r²SCAN missed 6 measured shifts of Ti, Cr, Fe and Co between gases by 0.45 eV on average, or 18% (HSE06 by 0.30 eV). The scale of Hf is set in a metallic crystal, and carries over to other materials less well. On such scales r²SCAN's binding energies of gases were off from measurements by -0.1 to +0.1 eV for Sn, -1.2 to -0.3 eV for Ti, -1.1 to -0.3 eV for Cr, +0.3 to +0.4 eV for Fe and +0.2 to +0.9 eV for Co (at most 0.3%), and no other element was tested. A distance between such a line and another element's has that error too, and shifts between like compounds should be surer. On the molecules by which we chose the PAW files, r²SCAN's shifts differed on average from those of all-electron PySCF, whose whole core relaxes, by 0.10 eV for B (3%; 5 molecules; 0.12 eV in the final-state part alone), 0.03 eV for F (3%; 8 molecules; 0.01 eV in the final-state part alone), 0.04 eV for Hf (2%; 3 molecules; 0.25 eV in the final-state part alone) and 0.03 eV for O (2%; 8 molecules; 0.05 eV in the final-state part alone). In tests on a few insulators and semiconductors, a line moved by 0.03 eV on average and 0.16 at most with the holes twice as far apart, at the same coverage (21 holes, in PBEsol); by 0.03 eV on average and 0.10 at most with a thicker slab (9 holes, in PBEsol); by 0.01 eV on average and 0.08 at most with a finer k-mesh (15 holes, in PBEsol); by 0.03 eV on average and 0.13 at most with a cutoff of 600 eV and exact projectors (9 holes, in r²SCAN). Between our thin slabs of one compound, the distance of the substrate's own lines from each other varies by up to about 0.4 eV (0.7 in SrTiO₃). No shift of a surface species from a free molecule was checked against measurements, and such a one also has the error of the face's vacuum level. The lines are for this coverage, and include the field of the species in the other cells. In three PBEsol tests outside metals, a quarter of the coverage moved a line by 0.14 to 0.37 eV, or 14 to 27% of the species' change to the vacuum level. A line also depends on its structure: bonds 0.02 Å shorter moved one molecule's Hf 4f by 0.22 eV.", "substrate": {"about": "Its own lines are of a hole on one atom near the clean slab's middle, which is only 5 Å under its outermost atoms, moved by their initial-state shifts to the mean of that element's atoms there.", "binding_energy_eV": {"Hf 4f7/2": {"r²SCAN": 20.8, "HSE06": 20.77, "PBEsol": 20.41}, "O 1s": {"r²SCAN": 534.71, "HSE06": 534.7, "PBEsol": 534.81}}, "standard_deviation_of_those_atoms'_levels_in_r²SCAN_eV": {"Hf": 0.02, "O": 0.16}, "electronic_permittivity_in_the_slab's_middle_in_r²SCAN": 4.3, "change_of_the_vacuum_level_from_the_clean_face's_in_r²SCAN_eV": 0.87}, "lines": [{"line": "B 1s", "atom": "B1", "which_is": "B in BF3, bonded to 3 F, and to O of the surface", "atoms_like_it_with_itself": 1, "bond_lengths_ang": {"F": [1.36, 1.42, 1.45], "surface O": [1.46]}, "height_over_the_clean_face's_outermost_heavy_atom_ang": 1.0, "binding_energy_eV": {"r²SCAN": 198.51, "HSE06": 198.4, "PBEsol": 198.41}, "shifts": [{"from": "free BF3's B bonded to 3 F", "eV": {"r²SCAN": -4.4, "HSE06": -4.46, "PBEsol": -4.34}, "initial-state_part_in_r²SCAN_eV": -1.82, "final-state_part_in_r²SCAN_eV": -2.58}], "in_r²SCAN": {"bader_charge_without_and_with_the_hole_e": [2.45, 2.31], "species'_gain_of_bader_electrons_with_the_hole": 0.46, "correction_for_the_hole's_images_already_included_eV": 3.31}}, {"line": "F 1s", "atom": "F2", "which_is": "F in BF3, bonded to B, and to Hf of the surface", "atoms_like_it_with_itself": 1, "bond_lengths_ang": {"B": [1.45], "surface Hf": [2.46]}, "height_over_the_clean_face's_outermost_heavy_atom_ang": 0.7, "binding_energy_eV": {"r²SCAN": 690.46, "HSE06": 690.39, "PBEsol": 690.42}, "shifts": [{"from": "free BF3's F bonded to B", "eV": {"r²SCAN": -4.35, "HSE06": -4.42, "PBEsol": -4.36}, "initial-state_part_in_r²SCAN_eV": -2.02, "final-state_part_in_r²SCAN_eV": -2.33}], "in_r²SCAN": {"bader_charge_without_and_with_the_hole_e": [-0.84, -0.04], "species'_gain_of_bader_electrons_with_the_hole": 0.15, "correction_for_the_hole's_images_already_included_eV": 3.27}}, {"line": "F 1s", "atom": "F3", "which_is": "F in BF3, bonded to B", "atoms_like_it_with_itself": 1, "bond_lengths_ang": {"B": [1.36]}, "height_over_the_clean_face's_outermost_heavy_atom_ang": 2.0, "binding_energy_eV": {"r²SCAN": 690.46, "HSE06": 690.41, "PBEsol": 690.46}, "shifts": [{"from": "free BF3's F bonded to B", "eV": {"r²SCAN": -4.34, "HSE06": -4.4, "PBEsol": -4.33}, "initial-state_part_in_r²SCAN_eV": -2.66, "final-state_part_in_r²SCAN_eV": -1.68}], "in_r²SCAN": {"bader_charge_without_and_with_the_hole_e": [-0.85, 0.0], "species'_gain_of_bader_electrons_with_the_hole": 0.13, "correction_for_the_hole's_images_already_included_eV": 3.5}}, {"line": "F 1s", "atom": "F4", "which_is": "F in BF3, bonded to B", "atoms_like_it_with_itself": 1, "bond_lengths_ang": {"B": [1.42]}, "hydrogen_bonds": ["accepted from O, 1.67 Å from the H", "accepted from N, 2.08 Å from the H"], "height_over_the_clean_face's_outermost_heavy_atom_ang": 1.4, "binding_energy_eV": {"r²SCAN": 690.68, "HSE06": 690.63, "PBEsol": 690.68}, "shifts": [{"from": "free BF3's F bonded to B", "eV": {"r²SCAN": -4.13, "HSE06": -4.18, "PBEsol": -4.1}, "initial-state_part_in_r²SCAN_eV": -2.06, "final-state_part_in_r²SCAN_eV": -2.07}], "in_r²SCAN": {"bader_charge_without_and_with_the_hole_e": [-0.84, -0.03], "species'_gain_of_bader_electrons_with_the_hole": 0.15, "correction_for_the_hole's_images_already_included_eV": 3.38}}, {"line": "Hf 4f7/2", "atom": "Hf5", "which_is": "surface Hf bonded to 6 O and N, and to F of the species", "atoms_like_it_with_itself": 1, "bond_lengths_ang": {"O": [2.04, 2.11, 2.16, 2.2, 2.21, 2.3], "N": [2.31], "species F": [2.46]}, "height_over_the_clean_face's_outermost_heavy_atom_ang": -1.5, "binding_energy_eV": {"r²SCAN": 21.18, "HSE06": 21.18, "PBEsol": 20.78}, "shifts": [{"from": "the substrate's own line", "eV": {"r²SCAN": 0.38, "HSE06": 0.41, "PBEsol": 0.36}, "initial-state_part_in_r²SCAN_eV": 0.27, "final-state_part_in_r²SCAN_eV": 0.11}], "in_r²SCAN": {"bader_charge_without_and_with_the_hole_e": [2.66, 2.79], "correction_for_the_hole's_images_already_included_eV": 2.96}}, {"line": "O 1s", "atom": "O6", "which_is": "surface O bonded to 2 Hf, and to B of the species", "atoms_like_it_with_itself": 1, "bond_lengths_ang": {"Hf": [2.03, 2.16], "species B": [1.46]}, "height_over_the_clean_face's_outermost_heavy_atom_ang": -0.3, "binding_energy_eV": {"r²SCAN": 535.69, "HSE06": 535.7, "PBEsol": 535.78}, "shifts": [{"from": "the substrate's own line", "eV": {"r²SCAN": 0.98, "HSE06": 1.01, "PBEsol": 0.96}, "initial-state_part_in_r²SCAN_eV": 0.2, "final-state_part_in_r²SCAN_eV": 0.78}], "in_r²SCAN": {"bader_charge_without_and_with_the_hole_e": [-1.43, -0.85], "correction_for_the_hole's_images_already_included_eV": 3.09}}], "agreement_of_the_functionals": {"shifts_whose_sign_they_agree_on": 6, "shifts_whose_sign_they_disagree_on": 0, "their_mean_span": "0.07 eV, or 2% of the shifts' mean size"}, "clean_face's_top_atoms'_binding_energies_in_r²SCAN_eV": ["Hf bonded to 5 O and N, 1.3 Å deep: 20.60", "O bonded to H and 2 Hf, 0.9 Å deep: 535.74", "Hf bonded to 6 O and N, 1.6 Å deep: 20.81", "O bonded to 2 Hf, 0.4 Å deep: 534.07", "O bonded to 3 Hf, 1.8 Å deep: 534.58", "O bonded to 4 Hf, 2.9 Å deep: 535.05"], "structure": {"about": "In Å, with z along the outward normal. The atoms with lines are numbered, and the rest of the species and the slab's nearest atoms follow.", "cell_ang": [[10.179, 0.0, 0.0], [0.0, 10.368, 0.0], [0.0, 0.0, 24.0]], "atoms": ["B1 0.00 0.00 0.00", "F2 -1.03 0.97 -0.28", "F3 0.84 0.43 0.98", "F4 -0.66 -1.18 0.41", "Hf5 -0.16 1.40 -2.54", "O6 0.64 -0.17 -1.30", "H -1.00 -1.95 -1.02", "Hf 2.01 -1.25 -2.35", "O -1.90 0.37 -2.85", "H 0.78 -2.56 -0.17", "O -1.23 3.12 -1.97", "O -0.89 2.05 -4.51", "O 1.39 2.51 -3.66", "O 0.90 -0.15 -3.88", "N 1.23 2.45 -1.03", "H -3.17 1.72 -0.71", "H 1.91 1.78 -0.70", "H 0.72 2.76 -0.20", "O -1.30 -2.26 -1.90", "H -0.61 3.83 -1.65", "N 1.24 -2.81 -1.04", "O 3.18 0.39 -2.81", "N -3.86 2.39 -1.04", "Hf 1.98 3.98 -2.36", "Hf -2.58 0.98 -4.86", "Hf 0.27 3.53 -5.31", "Hf 2.49 0.98 -4.82", "O 1.43 -2.67 -3.69"]}, "run_times": ["the ground state of a slab in VASP, in PBEsol and then r²SCAN and then HSE06, with its answer to a field (132 atoms): 2,176 s on 16 vCPUs (AMD EPYC).", "a core hole of a slab in VASP, in PBEsol and then r²SCAN and then HSE06, 6 runs (132 atoms): 1,111 to 1,633 s each on 16 vCPUs (AMD EPYC, Intel Xeon)."]}